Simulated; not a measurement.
{"conductor": "Cu (fcc)", "boundary": "Σ19 (331)[1-10] symmetric tilt boundary", "disorientation_deg": 26.5, "guest": "Ag", "series": ["The resistance that guests add to the Σ19 (331)[1-10] symmetric tilt boundary of Cu (fcc)", "The resistance that Ag adds to conductors' grain boundaries"], "method": "Landauer transmission at zero bias between two semi-infinite perfect crystals, from plane-wave PAW DFT in our DFT code, in r²SCAN, PBEsol and LAK (the meta-GGA of Lebeda, Aschebrock and Kümmel), all on one structure. The junction's potential comes from a slab of 130 atoms, with about 15 Å or more of each crystal, k-points that span 38 Å or more, a Gaussian smearing of 0.1 eV and no search for lower electronic states. Each crystal's potential comes from a bulk run of its own. The plane waves fade out smoothly around 450 eV in r²SCAN, 360 eV in PBEsol and 570 eV in LAK. The conductance per area, G, is averaged over the electrons' energies at 300 K, with the atoms at rest, and is summed over 1,024 inequivalent k-points in r²SCAN, which the program refined. With G₁ and G₂ the perfect crystals' ballistic conductances, the specific resistance is 1/G − (1/G₁ + 1/G₂)/2, a formula that takes the arriving electrons' directions to be randomised. 1 fΩ m² is 10⁻¹⁵ Ω m². Those sizes and methods are of the cell with 3.59 guests per nm². The clean boundary has the same cutoffs, in its own repeat.", "structure_found_by": "The clean boundary is flat, ordered and at 0 K. 4,883 trials on interatomic potentials, ranked by the learned potential PET-MAD, proposed its forms. r²SCAN relaxed the best in a periodic bicrystal, whose boundaries are about 12 Å apart, and this is the lowest that ended soundly, or the simplest that ties with it. It was then set between two perfect crystals at r²SCAN's lattice, which were held at the offset of that bicrystal's grains, and r²SCAN relaxed the 24 Å between them again, in a slab with about 7 Å or more of each. At 0.9 guests per nm², a learned potential proposed the guest's sites, r²SCAN relaxed 7 of them, and the lowest sound one was taken. Each denser cell starts from that site in a smaller repeat, with no new search, so it needn't be the lowest form at its coverage, and whether it would form wasn't calculated. Every cell was relaxed as a bicrystal with guests at one of its two boundaries, whose grains could part and slide, and then between perfect crystals as the clean one was. The guests are an ordered array, and not a random one. The dilute guest had no moment over 0.1 μB, so no cell has spin.", "tests": "On 15 ordered grain boundaries in 11 conductors, 25 Å of each crystal in the slab changed the resistance by at most 0.5%. Relaxing a region about 10 Å thicker around each of those boundaries changed its resistance by at most 2%. As a second code, SIESTA with TBtrans repeated 200 of our smaller ordered boundaries in PBEsol, on the same structures and by the same formula. Of those, 95 had a guest, and 183 were drawn at random. It gave no result on 2 more. Our DFT code's whole resistance differed from SIESTA's by a median 1.3%, and by at most 20%. In seven null tests, in which the guest was the host's own atom in a shaken supercell, the resistance came within 1.5% of the clean boundary's, and our margin for a real change is twice that. Without the refined run, what the guests add in the main method moved by a median 0.2% of the clean boundary's resistance, and by at most 3%, in 51 cells of 19 cases. A null test at copper's coherent twin was then 3.6% off, so without that run the margin is 7% at a boundary that reflects under a tenth.", "lab_check": "We found no usable measurement of what a known amount of an impurity adds to a boundary's resistance. On elemental metals' clean boundaries this method missed its lab check, as in earlier studies, since real polycrystals resisted up to several times as much.", "the_dilute_site": {"about": "In r²SCAN, PBEsol and RPBE, on r²SCAN's structures, scaled to each method's lattice, at a fixed length and at 0 K. A negative energy favours the boundary over the guest's lowest site in the bulk. In 20 tests, twice the area moved such an energy by about 0.04 eV on average (3 to 6% of the mean size), and by 0.2 eV at most. The lab check above isn't of these energies.", "sort": "in place of Cu", "distance_from_the_boundary's_plane_A": 0.0, "segregation_energy_eV": {"r²SCAN": -0.34, "PBEsol": -0.31, "RPBE": -0.27}}, "by_coverage": [{"guests_per_nm2": 0.9, "guests'_spacing_along_their_rows_and_between_those_A": [10.1, 11.0], "doubts": ["Some of these results are doubtful; see the notes after them."], "results": {"r²SCAN": {"specific_resistance_fOhm_m2": 0.27, "conductance_per_fOhm_m2": 0.8812, "perfect_crystal's_ballistic_conductance_per_fOhm_m2": 1.16, "percent_of_channels_reflected": 23.8, "program's_estimate_of_the_k_sum's_error_in_the_conductance_percent": 0.5}, "PBEsol": {"specific_resistance_fOhm_m2": 0.266, "conductance_per_fOhm_m2": 0.885, "perfect_crystal's_ballistic_conductance_per_fOhm_m2": 1.16, "percent_of_channels_reflected": 23.5, "program's_estimate_of_the_k_sum's_error_in_the_conductance_percent": 0.5}, "LAK": {"specific_resistance_fOhm_m2": 0.28, "conductance_per_fOhm_m2": 0.8721, "perfect_crystal's_ballistic_conductance_per_fOhm_m2": 1.15, "percent_of_channels_reflected": 24.4, "program's_estimate_of_the_k_sum's_error_in_the_conductance_percent": 0.5}}, "clean_boundary's_specific_resistance_fOhm_m2": {"r²SCAN": 0.255, "PBEsol": 0.252, "LAK": 0.264}, "added_resistance_fOhm_m2": {"r²SCAN": 0.015, "PBEsol": 0.014, "LAK": 0.016}, "added_as_percent_of_the_clean": {"r²SCAN": 6, "PBEsol": 6, "LAK": 6}, "agreement": "All 3 methods with a value have it raise the resistance, by 6%.", "in_r²SCAN": {"guest's_neighbours_within_1.25_times_its_shortest_bonds_A": {"Cu": [2.46, 2.59, 2.59, 2.59, 2.61, 2.61, 2.67, 2.67, 2.79, 2.83, 2.83]}, "widening_over_the_clean_boundary_A": 0.05, "grains'_slide_from_the_start_A": 0.01, "largest_change_in_a_distance_under_3.5_A_from_the_start_A": 0.02, "guest's_Bader_charge_e": -0.1}, "notes_on_the_results": {"doubts": ["In r²SCAN and PBEsol and LAK this cell or the clean one lacks the second, refined self-consistent run, so their difference is less sure."]}}, {"guests_per_nm2": 3.59, "guests'_spacing_along_their_rows_and_between_those_A": [2.5, 11.0], "doubts": ["Some of these results are doubtful; see the notes after them."], "results": {"r²SCAN": {"specific_resistance_fOhm_m2": 0.313, "conductance_per_fOhm_m2": 0.8491, "perfect_crystal's_ballistic_conductance_per_fOhm_m2": 1.16, "percent_of_channels_reflected": 26.6, "program's_estimate_of_the_k_sum's_error_in_the_conductance_percent": 0.4}, "PBEsol": {"specific_resistance_fOhm_m2": 0.306, "conductance_per_fOhm_m2": 0.8546, "perfect_crystal's_ballistic_conductance_per_fOhm_m2": 1.16, "percent_of_channels_reflected": 26.2, "program's_estimate_of_the_k_sum's_error_in_the_conductance_percent": 0.4}, "LAK": {"specific_resistance_fOhm_m2": 0.327, "conductance_per_fOhm_m2": 0.8379, "perfect_crystal's_ballistic_conductance_per_fOhm_m2": 1.15, "percent_of_channels_reflected": 27.4, "program's_estimate_of_the_k_sum's_error_in_the_conductance_percent": 0.4}}, "clean_boundary's_specific_resistance_fOhm_m2": {"r²SCAN": 0.255, "PBEsol": 0.252, "LAK": 0.264}, "added_resistance_fOhm_m2": {"r²SCAN": 0.058, "PBEsol": 0.054, "LAK": 0.063}, "added_as_percent_of_the_clean": {"r²SCAN": 23, "PBEsol": 22, "LAK": 24}, "agreement": "All 3 methods with a value have it raise the resistance, by 22% to 24%.", "in_r²SCAN": {"guest's_neighbours_within_1.25_times_its_shortest_bonds_A": {"Cu": [2.5, 2.61, 2.64, 2.64, 2.72, 2.72, 2.78, 2.97, 2.97], "Ag": [2.53, 2.53]}, "widening_over_the_clean_boundary_A": 0.2, "grains'_slide_from_the_start_A": 0.04, "largest_change_in_a_distance_under_3.5_A_from_the_start_A": 0.17, "guest's_Bader_charge_e": -0.05}, "notes_on_the_results": {"doubts": ["In r²SCAN and PBEsol and LAK this cell or the clean one lacks the second, refined self-consistent run, so their difference is less sure."]}}], "the_boundary": {"about": "In r²SCAN, for the clean boundary in the periodic bicrystal. A bond joins atoms within 3.05 Å. An atom is disturbed if its neighbours lie, as a root mean square, over a tenth of the shortest bond from their places in either grain.", "lattice_constants_A": [3.576, 3.576, 3.576], "energy_J_m2": 0.893, "excess_volume_A3_per_A2": 0.22, "repeat's_area_A2": 27.9, "the_boundary's_plane_is": "a glide plane", "disturbed_atoms_per_nm2": 43.1, "net_bonds_missing_per_nm2": 21.5, "shortest_distances_A": {"bicrystal": {"Cu–Cu": 2.39}, "bulk": {"Cu–Cu": 2.53}}}, "structure_at_3.59_guests_per_nm2": {"guest's_place_among_the_atoms_between_counted_from_0": 28, "repeat_in_the_plane_A": [[2.5284, 0.0, 0.0], [0.0, 11.0209, 0.0]], "lower_crystal": {"fills_the_heights_below_A": -0.304, "vectors_A": [[-2.5284, 0.0, 0.0], [-1.2642, -5.5105, 0.0], [1.2642, 2.0302, 0.8203]], "atoms_A": [["Cu", 1.263, 8.259, 5.848]]}, "atoms_between_A": [["Cu", -0.001, 5.066, 0.105], ["Cu", 1.263, 10.582, 0.102], ["Cu", 1.263, 7.098, 0.922], ["Cu", -0.001, 1.589, 0.924], ["Cu", -0.001, 9.136, 1.739], ["Cu", 1.263, 3.613, 1.749], ["Cu", 1.263, 0.146, 2.565], ["Cu", -0.001, 5.646, 2.563], ["Cu", -0.001, 2.162, 3.397], ["Cu", 1.263, 7.693, 3.375], ["Cu", 1.263, 4.187, 4.211], ["Cu", -0.001, 9.729, 4.2], ["Cu", -0.001, 6.242, 4.999], ["Cu", 1.263, 0.718, 5.048], ["Cu", 1.263, 8.297, 5.824], ["Cu", -0.001, 2.714, 5.872], ["Cu", 1.263, 4.776, 6.63], ["Cu", -0.001, 10.317, 6.687], ["Cu", -0.001, 6.834, 7.41], ["Cu", 1.263, 1.247, 7.582], ["Cu", -0.001, 3.319, 8.277], ["Cu", 1.263, 8.922, 8.292], ["Cu", 1.263, 5.357, 9.048], ["Cu", -0.002, 10.889, 9.383], ["Cu", -0.001, 7.382, 9.775], ["Cu", 1.263, 1.952, 9.996], ["Cu", -0.002, 3.939, 10.69], ["Cu", 1.262, 9.203, 10.799], ["Ag", 1.263, 6.119, 11.721], ["Cu", 1.262, 0.423, 11.861], ["Cu", 1.262, 3.748, 12.802], ["Cu", -0.002, 9.502, 12.886], ["Cu", -0.002, 1.805, 13.57], ["Cu", 1.262, 7.566, 13.761], ["Cu", -0.002, 5.412, 14.31], ["Cu", 1.262, 10.908, 14.485], ["Cu", 1.262, 3.354, 15.219], ["Cu", -0.002, 8.928, 15.373], ["Cu", 1.262, 6.82, 16.084], ["Cu", -0.002, 1.35, 16.09], ["Cu", -0.002, 4.801, 16.854], ["Cu", 1.262, 10.363, 16.966], ["Cu", 1.262, 2.796, 17.714], ["Cu", -0.002, 8.288, 17.754], ["Cu", 1.262, 6.247, 18.529], ["Cu", -0.002, 0.783, 18.571], ["Cu", -0.002, 4.236, 19.352], ["Cu", 1.262, 9.752, 19.386], ["Cu", 1.262, 2.219, 20.195], ["Cu", -0.002, 7.705, 20.188], ["Cu", -0.002, 0.181, 21.02], ["Cu", 1.262, 5.679, 21.002], ["Cu", 1.262, 9.16, 21.833], ["Cu", -0.002, 3.657, 21.832], ["Cu", -0.002, 7.127, 22.651], ["Cu", 1.262, 1.625, 22.656], ["Cu", 1.262, 5.101, 23.472], ["Cu", -0.002, 10.612, 23.473]], "upper_crystal": {"fills_the_heights_above_A": 23.88, "vectors_A": [[2.5284, 0.0, 0.0], [1.2642, 5.5105, 0.0], [-1.2642, -2.0302, 0.8203]], "atoms_A": [["Cu", -0.002, 8.29, 17.728]]}}, "run_times": ["r²SCAN relaxation between two leads, in our DFT code (94 atoms): 16 s on one H200.", "r²SCAN relaxation of a bicrystal and its third vector, in our DFT code (224 atoms): 18 s on one H100.", "r²SCAN relaxation of a bicrystal and its third vector, in our DFT code (224 atoms): 126 s on 32 vCPUs (AMD EPYC 9755).", "r²SCAN relaxation between two leads, in our DFT code (376 atoms): 49 s on one H100.", "r²SCAN transmission in our DFT code, 2 runs (130 to 520 atoms): 126 to 918 s each on one H100.", "PBEsol transmission in our DFT code, 2 runs (130 to 520 atoms): 120 to 785 s each on one H100.", "LAK transmission in our DFT code, 2 runs (130 to 520 atoms): 144 to 2,996 s each on one H100.", "r²SCAN transmission in our DFT code (130 atoms): 806 s on 32 vCPUs (Intel Xeon).", "PBEsol transmission in our DFT code (130 atoms): 418 s on 32 vCPUs (AMD EPYC).", "LAK transmission in our DFT code (130 atoms): 1,317 s on 32 vCPUs (Intel Xeon).", "r²SCAN relaxation of a bicrystal and its third vector, in our DFT code, 2 runs (56 atoms): 52 to 151 s each on 16 vCPUs (AMD EPYC 9755, Intel Xeon).", "r²SCAN relaxation between two leads, in our DFT code (94 atoms): 164 s on 32 vCPUs (AMD EPYC 9755)."]}